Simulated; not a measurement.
{"formula": "MgNiRhAl", "space_group": "F-43m", "property": "orbital make-up of the electronic states", "method": {"name": "r²SCAN, with Löwdin's projections of the states", "program": "our DFT code", "known_error": "In our tests on 61 crystals, our DFT code and VASP agreed within 0.05 eV on a centre and 1 point on a share nine times in ten, but another choice of orbitals often changes a share by 10 to 60% of itself, and typically moves a centre by 0.1 eV, or by 0.3 for an early metal's d and 0.7 for a metal's p."}, "notes": ["Our DFT code projects the states on free atoms' orbitals, made orthogonal by Löwdin's method, and our own script averages over energy, so counts and shares are approximate.", "A shell's centre is the mean energy of the middle 80% of its filled states, over all its element's atoms, and its marks are the means around their 10% and 90% points. Its count includes its share of the bonds, so a formally empty shell has one too.", "Energies are from the Fermi level, and states are counted down to −12 eV, or −17 for Al 3p. A shell may have gaps between its marks, so its centre is a mean and needn't be a level. Weight in a distant band can pull a mark far out, and the centre too.", "Densities of states are of both spins, and are converged to about 5%, except beside narrow peaks and in dips. Those at the Fermi level are averaged over about 0.1 eV, so beside a steep edge they take in its tail.", "The rest of the states lies in shells that aren't named, such as most elements' outer s, or in no orbital, as between the atoms. Most metals' empty p shells aren't projected on, so their neighbours' counts and shares take in part of that weight."], "values": {"filled_shells": {"Ni 3d": {"electrons_per_atom": 9.0, "centre_eV": -2.12, "lower_mark_eV": -3.6, "upper_mark_eV": -1.4}, "Rh 4d": {"electrons_per_atom": 8.7, "centre_eV": -3.06, "lower_mark_eV": -4.8, "upper_mark_eV": -1.5}, "Al 3p": {"electrons_per_atom": 2.6, "centre_eV": -3.84, "lower_mark_eV": -6.4, "upper_mark_eV": -1.2}}, "states_at_the_fermi_level_per_eV_per_atom": 0.44, "mean_states_per_eV_per_atom_in_ranges_from_the_fermi_level": {"−1.5 to 0 eV": 0.39, "−0.3 to 0 eV": 0.28, "0 to 0.3 eV": 0.56, "0 to 1.5 eV": 0.39}, "shares_at_the_fermi_level_percent": {"Ni 3d": 37, "Rh 4d": 27, "Al 3p": 22, "the rest": 15}, "states_at_the_fermi_level_per_eV_per_atom_of_its_element": {"Ni 3d": 0.64, "Rh 4d": 0.47, "Al 3p": 0.38}}, "structure": {"cell": {"a": 5.954}, "sites": [["Mg", "4a", 0, 0, 0], ["Ni", "4c", 0.25, 0.25, 0.25], ["Rh", "4d", 0.75, 0.75, 0.75], ["Al", "4b", 0.5, 0.5, 0.5]], "relaxed_in": "r²SCAN", "starting_structure": "a calculated one from the Open Quantum Materials Database"}, "ground_state": {"method": "r²SCAN", "program": "our DFT code", "energy_above_hull_meV_per_atom": 34, "magnetic_order": "none"}, "notes_on_the_results": {"notes": ["Within 1.5 eV of the Fermi level the density of states, per eV and atom and averaged over about 0.1 eV, is highest (1.64) at the lower end of that range. Within 1.5 eV of the Fermi level it is lowest (0.16) at −0.50 eV."]}, "run_times": {"this_property": ["Our DFT code, r²SCAN single point with density of states (4 atoms, 10×10×10 k-mesh, 19×19×19 k-mesh for the density of states): 18 s on 4 vCPUs (AMD EPYC)."]}}